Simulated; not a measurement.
{"material": "amorphous Ge₃₄Te₄₂Se₂₄", "nominal_atomic_percent": {"Ge": 34.0, "Se": 24.0, "Te": 42.0}, "how_its_cells_were_made": "A learned potential (a NEP) cooled 6 melts of about 100 atoms (starting temperature 1200 K) at 0.7 K/ps, under 0.3 GPa, and another, PET-MAD, annealed them. VASP, in r²SCAN+rVV10 without spin, then relaxed each glass's atoms and volume at 0 K. The melts were cooled under a load, which was chosen to bring six trial glasses near their measured densities. So fast a quench leaves more disorder than a real glass has, and the composition may really crystallise or unmix.", "cell": "Number 2 of 6. One cell's values scatter about the glass's.", "atoms_in_the_cell": {"Ge": 34, "Se": 24, "Te": 42}, "structure": {"method": "A learned potential's quench, last relaxed in r²SCAN+rVV10 by our DFT code.", "cubic_cell_side_angstrom": 14.675, "positions_angstrom": {"Ge": [[12.92, 5.66, 3.98], [13.15, 8.96, 5.04], [10.19, 11.69, 5.06], [7.09, 9.03, 14.47], [10.62, 4.29, 10.11], [10.34, 7.54, 13.09], [1.9, 6.44, 5.25], [7.05, 12.74, 0.5], [10.42, 11.64, 13.53], [5.91, 6.65, 5.87], [4.76, 2.42, 9.98], [13.17, 1.44, 7.89], [14.52, 11.83, 4.44], [1.23, 0.87, 10.7], [7.12, 4.87, 8.82], [12.56, 1.65, 5.18], [1.35, 11.75, 0.99], [11.0, 12.9, 8.05], [6.77, 12.37, 4.31], [10.21, 3.61, 12.42], [1.64, 7.69, 0.37], [13.47, 5.2, 12.19], [10.48, 3.33, 2.86], [9.67, 0.37, 0.75], [5.18, 14.23, 6.97], [4.81, 3.14, 6.54], [0.88, 12.17, 12.53], [4.6, 6.67, 0.41], [6.93, 10.14, 5.52], [10.99, 0.2, 10.97], [2.3, 1.31, 0.52], [5.3, 0.65, 2.58], [4.16, 13.41, 10.61], [1.86, 5.22, 14.22]], "Se": [[2.19, 14.02, 9.18], [10.84, 13.95, 5.9], [5.62, 6.64, 8.25], [11.6, 5.28, 2.05], [4.68, 13.11, 3.39], [3.91, 1.1, 5.73], [3.42, 3.56, 8.43], [11.43, 13.28, 0.22], [3.18, 7.04, 2.26], [7.36, 13.96, 6.05], [6.48, 3.82, 10.87], [12.58, 5.61, 10.01], [5.83, 0.25, 9.23], [4.19, 4.55, 14.1], [9.21, 5.92, 9.11], [10.63, 3.33, 5.24], [0.01, 2.52, 9.49], [6.82, 7.07, 1.15], [9.39, 13.4, 9.68], [1.13, 5.06, 11.86], [3.66, 8.31, 13.67], [3.38, 2.03, 2.61], [5.04, 8.73, 5.06], [11.55, 1.34, 2.14]], "Te": [[7.59, 10.6, 8.03], [12.87, 7.32, 13.61], [14.23, 10.73, 6.75], [9.75, 9.35, 0.34], [14.57, 3.65, 4.61], [8.75, 12.59, 2.55], [10.64, 1.98, 8.84], [5.59, 10.67, 1.18], [13.41, 13.57, 8.75], [2.58, 8.36, 7.05], [8.38, 6.32, 5.2], [7.38, 3.16, 6.89], [12.55, 3.05, 13.31], [3.14, 12.22, 13.8], [1.28, 11.02, 10.24], [9.0, 1.35, 12.56], [0.4, 5.04, 7.01], [9.34, 9.08, 11.16], [0.56, 14.32, 4.31], [8.77, 8.88, 4.16], [11.99, 10.85, 11.67], [0.32, 7.74, 8.59], [14.33, 14.47, 12.51], [12.22, 10.89, 3.35], [8.06, 3.47, 1.89], [8.04, 12.39, 12.78], [7.44, 1.53, 3.82], [10.61, 10.35, 7.4], [4.42, 4.83, 4.62], [1.84, 10.56, 3.27], [8.87, 5.44, 13.7], [0.56, 3.34, 0.84], [0.27, 14.23, 1.54], [6.72, 8.4, 11.93], [11.75, 6.95, 5.95], [4.75, 11.02, 9.09], [1.38, 8.35, 11.1], [3.32, 1.76, 12.02], [14.1, 10.73, 14.15], [14.55, 7.61, 3.3], [3.81, 12.01, 6.71], [5.89, 0.34, 0.08]]}}, "density": {"method": "The volume that VASP's r²SCAN+rVV10 gave after the learned potential's quench.", "known_error": "It was about 4% under the measured density in 32 chalcogenide glasses and films.", "g_per_cm3": 5.11}, "thermal_conductivity": {"method": "Calculated by the harmonic theory of Allen and Feldman, in r²SCAN+rVV10 without spin, by our plane-wave PAW DFT code. That relaxed the cell's atoms again at its volume, to 0.003 eV/Å, and found its force constants by perturbation theory, at 300 eV and Γ. They were interpolated to 4×4×4 wavevectors, with the long-ranged forces of the Born charges. A mode's diffusivity sums its couplings to the others by the heat flux, and we gave that sum's delta function a Gaussian's standard deviation of 0.33 meV, which is four spacings of the lower half of the modes. The modes have Bose–Einstein statistics, and the structure is frozen at every temperature. Anharmonicity, the long free paths of sound waves, any electrons' heat and a film's interfaces are left out.", "known_error": "It usually reads low, and it failed its check on changes. For about 35 chalcogenide glasses and films at room temperature, it gave a median of about 0.75 of the measured value, and 0.6 to 1.15 for eight in ten. Most bulk selenides read about 0.7, as did Ge₂Sb₂Te₅, the best-measured film, while one laboratory's films and two Te-rich glasses mostly read high. It followed the changes among bulk Ge–Ga–Se glasses, but among like tellurides it did worse than assuming none. Other temperatures are unchecked, and many such glasses soften or crystallise below 600 K.", "at_300_k_w_per_m_k": 0.142, "along_x_y_and_z_at_300_k_w_per_m_k": [0.139, 0.174, 0.113], "by_temperature_w_per_m_k": {"100 K": 0.132, "150 K": 0.138, "200 K": 0.14, "250 K": 0.141, "300 K": 0.142, "400 K": 0.143, "500 K": 0.143, "600 K": 0.143}}, "dielectric_response": {"method": "Perturbation theory in r²SCAN+rVV10 by our DFT code, on one shifted k-point, with the ions' part from the harmonic modes at Γ. One soft mode can dominate that part in a cell.", "known_error": "These weren't checked against measurements, and defect levels in a quenched cell's gap can inflate them. In 99 chalcogenide cells the electronic constant was a median 6% above that of a method in VASP, and the static one 9%. In this cell, the program warned that the k-points may be too few for this response.", "electronic_dielectric_constant": 13.5, "static_dielectric_constant": 24.2, "mean_born_charges_e": {"Ge": 2.19, "Se": -1.84, "Te": -0.72}}, "run_times": ["r²SCAN+rVV10 relaxation, perturbation theory with a field and Allen–Feldman sums in our DFT code (100 atoms): 1,265 s on 16 vCPUs (AMD EPYC)."]}